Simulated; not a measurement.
{"formula": "Nb5Ga2Sn", "space_group": "Fmmm", "property": "optical response and colour of a metal", "method": {"name": "r²SCAN", "program": "dft", "known_error": "In our tests on 21 metals, its reflectance near 633 nm missed the measured one by 4 percentage points in the median, but by 19 to 28 in copper, TiN and AuAl₂, and in an earlier test by 38 in VN."}, "notes": ["The spectrum is that of independent particles, without local fields or spin–orbit coupling. The free electrons' damping isn't calculated, but taken as 0.1 eV. The transitions between bands are smeared by 0.1 eV, and their lifetimes, which would smooth peaks and dips, are left out.", "A reflectance is a flat surface's at normal incidence, and the colour is that of its mirror reflection in daylight. They and ε are means over polarisations. The film is free-standing and has that mean ε, and the sunlight is AM1.5G. The sphere is far smaller than the wavelength, and a value for a range is a mean over photon energy.", "The lowest plasmon is taken as the first energy at which ε₁ rises through zero with an ε₂ under 2, or under 5 if that zero is sharp. The strongest peak of energy loss can lie far higher. Over 8 eV ε₁ often grazes zero, so the plasmon can be many eV wide, and another zero could have counted. Its energy hasn't been tested against measurement."], "values": {"unscreened_plasma_energy_of_free_electrons_eV": 2.94, "least_unscreened_plasma_energy_over_polarisations_eV": 2.31, "polarisation_of_plasmon_and_onset": "along a", "lowest_plasmon_eV": 19.28, "interband_onset_eV": null, "reflectance_percent": {"450 nm": 53, "550 nm": 53, "633 nm": 54, "650 nm": 54}, "permittivity_at_633_nm": {"ε1": 4.6, "ε2": 24}, "interband_ε2": {"0.5 eV": 69, "0.75 eV": 42, "1 eV": 36, "1.25 eV": 30, "1.5 eV": 28, "2 eV": 23, "3 eV": 17, "5 eV": 8.5}, "colour_CIELAB": {"L*": 78, "a*": 0, "b*": 1, "C*": 1}, "sunlight_absorbed_by_an_opaque_piece_percent": 43, "daylight_through_a_10_nm_film_percent": 20, "width_of_hyperbolic_range_eV": 0.0, "absorption_of_a_small_sphere_in_water_um2_per_um3": {"400 to 700 nm": 12, "700 to 1350 nm": 4.6}, "mean_interband_ε2_from_800_to_2500_nm": 38}, "structure": {"cell": {"a": 5.11, "b": 14.772, "c": 14.915}, "sites": [["Nb", "8g", 0.2435, 0, 0], ["Nb", "16m", 0, 0.1066, 0.1711], ["Nb", "16m", 0, 0.1823, 0.3986], ["Ga", "8f", 0.25, 0.25, 0.25], ["Ga", "8h", 0, 0.1651, 0], ["Sn", "8i", 0, 0, 0.3304]], "relaxed_in": "r²SCAN", "starting_structure": "a calculated one, made by putting other elements into a structure from the Materials Project or the Crystallography Open Database and relaxing it with the learned potential PET-OMat"}, "ground_state": {"method": "r²SCAN", "program": "dft", "energy_above_hull_meV_per_atom": 8, "magnetic_order": "none"}, "notes_on_the_results": {"notes": ["The free electrons' plasma energy is 2.94 eV (3.8 along a, 2.4 along b and 2.3 along c). The plasmon is given for light polarised along a, where the crystal conducts best. That polarisation's ε₁ first rises through zero at 1.85 eV, but with an ε₂ of 22 that is too damped to count as a plasmon. The lowest zero that is sharp, or has little loss, is the plasmon at 19.28 eV.", "For light polarised along a, the ε₂ of the transitions between bands is already over 1 at 0.3 eV, the lowest energy that is looked at, so no onset is given. A clear window, in which it stays under 1 just above the plasmon, is looked for only where the plasmon lies under 5 eV.", "The absorption of a small sphere of it in water has no strong, clear peak between 0.5 and 5 eV, but rises to 62 μm² per μm³ by 5 eV. The sphere's plasmon needs ε₁ near −3.5 and a small ε₂.", "From 5.51 eV to 7.36 eV, ε₁ is negative for one polarisation and positive for another, and that is the widest of several such stretches. But to count as hyperbolic it has to be larger in size than ε₂ in both, and no such range is 0.05 eV wide. Within that stretch it comes nearest at 6.52 eV, where ε is −1.4 + 9.1i along a, 0.33 + 7.7i along b and 1.0 + 7.7i along c."]}, "run_times": {"this_property": ["r²SCAN single point with independent-particle optics (16 atoms, 225 k-points, 240 bands, k·p interpolation between the k-points): 78 s on 16 vCPUs (AMD EPYC)."]}}